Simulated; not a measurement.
{"material": "amorphous SiO₂/largely crystalline HfO₂ with an oxide layer of 75% Po and 25% Lu", "family": "dipole layers between amorphous silica and largely crystalline hafnia", "design": {"dopant": "Lu", "codopant": "Po", "share": 75}, "added_cations_1e14_per_cm2": {"Lu": 1.81, "Po": 5.44}, "method": "Learned potentials made this structure. NEP89 quenched the two films, and PET-MAD relaxed them, and then, with every mass set to 25 u, melted the middle of the stack at 5000 K, held it at 3200 K for 4.5 ps, cooled it to 1400 K in 9 ps and then to 100 K, and relaxed it. r²SCAN at 500 eV (PAW, Γ point, dipole correction) then relaxed it for up to 12 steps, towards 0.12 eV/Å. Atoms tagged 0 stayed where the potentials put them, and those tagged 2 moved as one body. The undoped stacks' and crystalline oxides' values were calculated beforehand in the DFT code, with the same PAW files. A threshold shift is the vacuum step of a blank, which is the same stack with a layer of HfO₂, less this stack's.", "check_against_measurements": "This method missed its check: for six elements, differences between mean shifts were 0.32 V off, where 0.25 was allowed and predicting no change gives 0.44. That supports a large change's direction, and not its size. The other quantities are unchecked. No measured shift was compared for Lu. No measured shift was compared for Po.", "limits": "There is no silicon channel, gate metal or fixed charge, and the layer was put at the interface by hand. The potentials have no explicit long-range electrostatics. PET-MAD's energies favour large dipoles more than r²SCAN's do, so it probably exaggerates differences between layers. The slab's free faces can set its gap. The melt's height is fixed by an assumed volume for each oxide, which the added thickness mostly repeats.", "note": "This is one small glass. Its step scatters from glass to glass by 0.6 to 1.2 V, depending on the layer, so only the mean of many is a prediction. A state's shares are as the DFT code divides it among the atoms, and another division would give other shares.", "zero_of_the_shifts": "The blank only adds HfO₂ to HfO₂, which should shift nothing, yet its vacuum step lies 0.26 ± 0.05 V from that of the stack with no layer, for an unknown cause. So the zero of these shifts is unsure by about that much, and those from the blank were mostly more negative than the measured ones.", "threshold_shift_of_all_cells_V": {"mean": -0.796, "standard_error": 0.071, "cells": 125, "mean_from_the_stack_with_no_layer": -0.527}, "r2SCAN": {"vacuum_step_hafnia_less_silica_eV": -0.236, "slab_gap_eV": 3.032, "highest_filled_state_shares": {"O": 0.95, "Si": 0.0, "Hf": 0.05, "Po": 0.0, "Lu": 0.0}, "lowest_empty_state_shares": {"O": 0.47, "Si": 0.03, "Hf": 0.02, "Po": 0.48, "Lu": 0.0}, "threshold_shift_V": -1.594, "largest_force_left_eV_per_angstrom": 0.128, "dopants": {"Lu": {"effective_coordination_number": 5.61, "oxygen_bond_angstrom": 2.274, "share_of_its_oxygens_on_Si": 0.2, "share_of_its_oxygens_on_Hf": 0.8}, "Po": {"effective_coordination_number": 3.74, "oxygen_bond_angstrom": 2.101, "share_of_its_oxygens_on_Si": 0.4, "share_of_its_oxygens_on_Hf": 0.5}}, "Si_O_Si_bridges": 41, "oxygens_on_one_Si": 14, "O_O_bonds": 0}, "structure_from_the_learned_potentials": {"cell_angstrom": [10.5, 10.5, 29.0], "elements": "O O Si O O Si O O O O Si Si O Si O O Si Si Si O Si O O O Si Si O O O O Si Si O O O O Si O O O O O Si O Si Si O Si O O O O Si O O O O O O O O Si O Si Si Si O O Si O O O O O Hf O O O O O O Hf Hf Hf Hf O Hf Hf O O O O O O O Hf O Hf O O O O O O Hf O Hf Hf O O Hf O Hf O O O O O Hf Hf Hf O O Hf O O O Hf O O O Hf Hf O O Hf O O O O Hf Hf O O O O O O Po Po Po Po O Po O O Po O O O O O Lu O O O Lu", "tags": "10011100110111100111001010010100011010000001010000110001011001111111010121122121211112211111222221211221122211222122111111112222111221221211222211111111111111111111111", "positions_angstrom": [[2.203, 6.552, 11.696], [4.109, 6.675, 7.204], [1.584, 4.051, 7.728], [7.09, 1.536, 10.042], [8.323, 2.764, 12.004], [1.476, 3.583, 10.8], [2.352, 7.379, 5.451], [8.678, 5.124, 7.345], [4.082, 1.863, 10.269], [8.802, 3.451, 9.442], [1.629, 8.667, 6.172], [8.301, 6.712, 12.02], [1.041, 8.32, 13.236], [2.15, 8.727, 9.332], [3.328, 1.116, 12.724], [1.655, 8.47, 7.798], [7.398, 9.168, 8.261], [0.257, 0.572, 15.567], [6.688, 0.045, 10.523], [2.82, 3.527, 11.711], [3.836, 0.393, 6.03], [2.869, 3.189, 7.26], [0.71, 9.904, 16.614], [0.127, 3.354, 7.564], [3.693, 7.03, 11.181], [7.943, 5.652, 5.981], [7.91, 9.407, 5.161], [1.008, 8.554, 10.512], [6.96, 10.434, 7.341], [3.374, 7.742, 9.744], [5.672, 6.67, 7.624], [6.789, 10.482, 5.72], [5.194, 10.15, 5.48], [2.624, 10.262, 9.578], [9.543, 10.336, 14.73], [5.534, 3.272, 6.386], [0.888, 7.529, 11.809], [0.074, 8.82, 5.684], [6.182, 8.06, 8.32], [6.534, 6.389, 6.293], [7.602, 4.289, 5.108], [2.514, 9.981, 5.778], [3.943, 3.288, 6.03], [5.273, 10.187, 9.797], [9.007, 8.393, 5.887], [3.284, 0.686, 14.347], [3.984, 0.674, 7.635], [2.973, 6.073, 6.198], [8.116, 2.613, 7.011], [3.692, 1.853, 5.276], [0.375, 4.35, 11.676], [1.738, 4.25, 9.347], [9.042, 3.619, 7.859], [3.614, 4.779, 5.376], [7.008, 1.477, 5.075], [4.764, 5.844, 10.943], [8.846, 6.849, 5.334], [4.356, 8.061, 12.242], [0.114, 4.614, 17.587], [8.65, 8.45, 7.485], [5.913, 5.393, 8.592], [4.016, 0.566, 9.278], [0.95, 2.019, 10.578], [7.712, 2.923, 10.517], [3.985, 2.4, 11.85], [6.165, 5.494, 10.197], [8.218, 5.346, 12.908], [6.547, 4.017, 10.639], [7.038, 2.917, 5.845], [7.753, 9.559, 9.771], [1.665, 5.462, 6.95], [5.222, 2.959, 12.677], [0.478, 5.995, 23.918], [3.986, 2.549, 20.239], [10.079, 4.216, 19.533], [8.118, 7.736, 21.909], [5.397, 0.741, 22.104], [9.186, 0.571, 18.18], [8.162, 2.484, 23.864], [1.603, 8.418, 19.066], [0.472, 2.495, 23.923], [8.142, 7.697, 19.686], [3.352, 7.684, 19.385], [4.883, 2.445, 16.786], [3.258, 4.319, 19.41], [0.47, 9.498, 23.925], [6.87, 4.236, 23.491], [9.268, 3.708, 16.314], [9.365, 9.463, 20.269], [5.72, 4.068, 15.842], [0.15, 4.478, 14.964], [8.22, 3.286, 14.599], [8.118, 4.233, 21.906], [8.162, 9.481, 23.87], [5.397, 4.241, 22.101], [1.62, 7.746, 23.496], [0.147, 0.743, 22.107], [1.843, 5.06, 16.624], [2.868, 7.752, 21.909], [3.936, 9.732, 14.644], [5.687, 6.41, 14.396], [8.118, 0.732, 21.911], [5.397, 7.744, 22.103], [9.332, 2.486, 20.295], [9.753, 3.993, 13.24], [0.145, 7.745, 22.109], [4.282, 2.491, 22.39], [6.868, 7.736, 23.494], [6.856, 6.498, 18.814], [5.228, 4.208, 18.301], [1.618, 0.746, 23.499], [8.167, 5.98, 23.864], [9.533, 2.49, 22.393], [4.055, 9.471, 20.244], [5.721, 2.489, 23.918], [2.913, 9.497, 23.869], [4.533, 8.055, 17.771], [8.32, 3.863, 18.212], [3.214, 0.751, 19.746], [0.216, 9.789, 18.618], [8.124, 0.764, 19.731], [6.717, 8.325, 16.274], [2.902, 6.304, 15.333], [5.736, 9.784, 17.566], [2.868, 4.244, 21.905], [2.918, 5.996, 23.859], [2.916, 2.499, 23.867], [9.535, 5.99, 22.392], [0.504, 6.982, 16.066], [9.222, 8.083, 17.993], [4.113, 5.971, 20.284], [9.531, 9.492, 22.396], [6.867, 0.736, 23.496], [1.426, 3.83, 19.733], [5.724, 5.989, 23.915], [4.285, 5.992, 22.387], [9.364, 6.018, 20.214], [0.147, 4.24, 22.107], [6.605, 2.058, 19.455], [6.934, 9.538, 19.158], [1.623, 4.243, 23.494], [4.281, 9.493, 22.394], [5.72, 9.489, 23.922], [2.868, 0.75, 21.912], [3.001, 3.567, 17.322], [6.239, 0.956, 16.566], [9.885, 6.937, 11.702], [9.354, 0.022, 11.851], [1.972, 8.107, 15.182], [8.279, 0.936, 13.357], [6.791, 4.079, 19.605], [5.784, 8.326, 13.745], [7.364, 6.496, 10.687], [0.82, 0.601, 12.048], [4.205, 0.666, 18.001], [10.341, 1.966, 13.288], [8.871, 7.693, 16.02], [8.102, 5.823, 16.2], [1.374, 0.738, 19.237], [3.843, 1.894, 15.21], [7.722, 7.924, 12.927], [10.32, 2.004, 16.151], [5.875, 6.173, 16.838], [6.64, 10.434, 12.13], [2.612, 5.983, 18.207], [1.623, 0.545, 14.553], [6.354, 4.299, 13.871]]}, "structure_after_r2SCAN": {"cell_angstrom": [10.5, 10.5, 29.0], "elements": "O O Si O O Si O O O O Si Si O Si O O Si Si Si O Si O O O Si Si O O O O Si Si O O O O Si O O O O O Si O Si Si O Si O O O O Si O O O O O O O O Si O Si Si Si O O Si O O O O O Hf O O O O O O Hf Hf Hf Hf O Hf Hf O O O O O O O Hf O Hf O O O O O O Hf O Hf Hf O O Hf O Hf O O O O O Hf Hf Hf O O Hf O O O Hf O O O Hf Hf O O Hf O O O O Hf Hf O O O O O O Po Po Po Po O Po O O Po O O O O O Lu O O O Lu", "tags": "10011100110111100111001010010100011010000001010000110001011001111111010121122121211112211111222221211221122211222122111111112222111221221211222211111111111111111111111", "positions_angstrom": [[2.04, 6.452, 11.586], [4.109, 6.675, 7.204], [1.584, 4.051, 7.728], [6.92, 1.542, 9.952], [8.242, 2.691, 11.884], [1.392, 3.546, 10.74], [2.352, 7.379, 5.451], [8.678, 5.124, 7.345], [3.976, 1.85, 10.2], [8.712, 3.453, 9.417], [1.629, 8.667, 6.172], [8.18, 6.717, 12.003], [0.96, 8.212, 13.182], [2.093, 8.704, 9.333], [3.209, 0.927, 12.579], [1.655, 8.47, 7.798], [7.398, 9.168, 8.261], [0.069, 0.418, 15.361], [6.584, 0.041, 10.474], [2.667, 3.393, 11.741], [3.836, 0.393, 6.03], [2.869, 3.189, 7.26], [0.469, 9.698, 16.364], [0.127, 3.354, 7.564], [3.545, 6.958, 11.155], [7.943, 5.652, 5.981], [7.91, 9.407, 5.161], [0.915, 8.523, 10.468], [6.96, 10.434, 7.341], [3.297, 7.702, 9.723], [5.672, 6.67, 7.624], [6.789, 10.482, 5.72], [5.194, 10.15, 5.48], [2.542, 10.244, 9.564], [9.355, 10.229, 14.493], [5.534, 3.272, 6.386], [0.768, 7.47, 11.743], [0.074, 8.82, 5.684], [6.182, 8.06, 8.32], [6.534, 6.389, 6.293], [7.602, 4.289, 5.108], [2.514, 9.981, 5.778], [3.943, 3.288, 6.03], [5.171, 10.133, 9.79], [9.007, 8.393, 5.887], [3.104, 0.546, 14.21], [3.984, 0.674, 7.635], [2.973, 6.073, 6.198], [8.116, 2.613, 7.011], [3.692, 1.853, 5.276], [0.267, 4.354, 11.546], [1.761, 4.261, 9.335], [9.042, 3.619, 7.859], [3.614, 4.779, 5.376], [7.008, 1.477, 5.075], [4.618, 5.772, 10.902], [8.846, 6.849, 5.334], [4.13, 7.967, 12.255], [-0.166, 4.485, 17.353], [8.65, 8.45, 7.485], [5.913, 5.393, 8.592], [3.938, 0.531, 9.258], [0.818, 2.02, 10.441], [7.587, 2.905, 10.436], [3.852, 2.273, 11.801], [6.053, 5.496, 10.202], [8.121, 5.307, 12.813], [6.47, 4.034, 10.669], [7.038, 2.917, 5.845], [7.698, 9.581, 9.767], [1.665, 5.462, 6.95], [5.126, 2.789, 12.585], [0.13, 5.804, 23.574], [3.692, 2.351, 19.897], [9.781, 4.024, 19.278], [7.77, 7.545, 21.565], [5.05, 0.55, 21.76], [8.849, 0.354, 17.833], [7.815, 2.294, 23.52], [1.253, 8.192, 18.727], [0.125, 2.304, 23.579], [7.814, 7.511, 19.377], [3.006, 7.482, 19.072], [4.659, 2.284, 16.596], [2.932, 4.127, 19.137], [0.123, 9.307, 23.58], [6.522, 4.045, 23.147], [9.027, 3.538, 16.135], [9.02, 9.281, 19.935], [5.527, 3.893, 15.617], [-0.007, 4.327, 14.801], [8.057, 3.132, 14.381], [7.77, 4.043, 21.562], [7.814, 9.29, 23.526], [5.049, 4.05, 21.757], [1.272, 7.555, 23.151], [-0.2, 0.552, 21.763], [1.575, 4.813, 16.339], [2.52, 7.561, 21.564], [3.782, 9.626, 14.62], [5.487, 6.299, 14.207], [7.77, 0.542, 21.567], [5.049, 7.553, 21.759], [8.96, 2.291, 19.952], [9.635, 3.911, 13.067], [-0.202, 7.555, 21.764], [3.934, 2.301, 22.046], [6.521, 7.546, 23.15], [6.545, 6.297, 18.51], [4.914, 4.077, 18.031], [1.27, 0.555, 23.154], [7.819, 5.789, 23.52], [9.186, 2.299, 22.049], [3.724, 9.277, 19.882], [5.373, 2.298, 23.574], [2.566, 9.306, 23.525], [4.153, 7.849, 17.402], [8.019, 3.699, 17.925], [2.883, 0.562, 19.43], [-0.104, 9.601, 18.344], [7.772, 0.575, 19.373], [6.385, 8.207, 15.914], [2.667, 6.094, 15.119], [5.364, 9.603, 17.23], [2.521, 4.053, 21.561], [2.571, 5.805, 23.515], [2.568, 2.308, 23.523], [9.188, 5.799, 22.048], [0.229, 6.85, 15.764], [8.923, 7.878, 17.699], [3.806, 5.793, 19.959], [9.184, 9.302, 22.052], [6.519, 0.545, 23.152], [1.107, 3.558, 19.411], [5.377, 5.799, 23.571], [3.938, 5.802, 22.043], [9.028, 5.842, 19.887], [-0.2, 4.05, 21.763], [6.271, 1.883, 18.988], [6.581, 9.346, 18.797], [1.275, 4.052, 23.149], [3.933, 9.302, 22.05], [5.372, 9.298, 23.578], [2.52, 0.559, 21.568], [2.715, 3.351, 17.059], [5.955, 0.758, 16.245], [9.744, 6.948, 11.622], [9.219, 0.057, 11.69], [1.827, 7.934, 15.117], [8.131, 0.906, 13.232], [6.48, 3.885, 19.316], [5.632, 8.248, 13.719], [7.186, 6.556, 10.709], [0.664, 0.592, 11.888], [3.882, 0.5, 17.677], [10.296, 1.939, 13.15], [8.674, 7.484, 15.743], [7.877, 5.651, 15.909], [1.042, 0.549, 18.942], [3.6, 1.819, 15.003], [7.638, 7.881, 12.986], [10.134, 1.846, 15.955], [5.547, 5.981, 16.577], [6.53, 10.416, 12.076], [2.275, 5.779, 17.934], [1.449, 0.377, 14.37], [6.213, 4.232, 13.694]]}, "run_times": ["melt and quench of 2 cells with the learned potential PET-MAD, 64 runs (167 atoms): 2,198 to 5,566 s each on 4 vCPUs (AMD EPYC, Intel Xeon).", "r²SCAN relaxation, 126 runs (167 atoms): 464 to 2,508 s each on 16 vCPUs (AMD EPYC, Intel Xeon).", "HSE06 single point, 4 runs (167 atoms): 649 to 1,400 s each on 16 vCPUs (AMD EPYC, Intel Xeon)."]}